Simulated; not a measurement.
{"property": "capture of carriers at a defect's level", "host": "crystalline InGaZnO₄, with Ga and Zn ordered in rows", "formula": "InGaZnO4", "space_group": "P2/m", "defect": "a vacancy of O", "symbol": "v_O", "level": "(+1/0)", "lies_on": "site 4 of O's 4 kinds (3 In and 1 Zn at a mean 2.12 Å in the crystal)", "series": ["Capture at the levels of v_O in crystalline InGaZnO₄, with Ga and Zn ordered in rows", "Capture at the (+1/0) level of v_O in crystalline InGaZnO₄, with Ga and Zn ordered in rows, alone and with a neighbouring defect", "Capture at the (+1/0) level of defects on a site of O in crystalline InGaZnO₄, with Ga and Zn ordered in rows", "Capture at the (+1/0) level of a vacancy on an anion's site, in several hosts"], "method": "Every value is calculated by DFT, and not measured, in our plane-wave PAW DFT code. Each is under its method's name: the screened hybrid HSE06; DD-r²SCAN, which is r²SCAN with a share of 1/ε∞ = 0.247 of unscreened exact exchange; the middle-range hybrid HISS; or plain r²SCAN, whose gap is too narrow. The cell has 168 sites, on r²SCAN's lattice, with one mean-value k-point and smooth cutoffs centred on 510 eV (HSE06 and HISS) and 540 eV (DD-r²SCAN and r²SCAN). Each charge's start came from a search of many sites, shapes and spins in r²SCAN and HSE06, on an earlier build. HSE06 relaxed those starts. To find two states that a downhill path joins, one charge's structure is then given the other charge and relaxed. Each method relaxed both states at those spins, and followed each along the line through the minima, with closed shells kept unpolarised. Lower electronic states were searched for at both minima's structures, and not at the other points. The points take a looser SCF tolerance than the default, which moved a test's energy by under 0.2 meV. Where the carrier leaves its orbital on the defect, the difference of the two curves is extended as a straight line. Levels have Kumagai and Oba's correction (Phys. Rev. B 89, 195205), and count from that method's own band edges. The ions beyond the cell are added, as a second vibration that a point charge displaces, to the relaxation energies, Huang–Rhys factors, light, barriers and cross-sections. Cross-sections follow Alkauskas, Yan and Van de Walle (Phys. Rev. B 90, 075202), on each method's anharmonic curves. All take HSE06's electron–phonon coupling with the bands within 26 meV of the edge, uncorrected for the cell's charge, and a point charge's Sommerfeld factor at HSE06's harmonic mean mass. That analysis is by our own code. There is no spin–orbit coupling, dispersion term, vibrational entropy or narrowing of the gap by vibrations.", "lab_check": {"result": "This kind missed most of the marks that were set before it was compared with measurements. Only its levels passed. The figures are HSE06's, mostly for Si, Ge and GaN, and no gate oxide or silicon nitride was checked.", "levels": "Passed in HSE06 and DD-r²SCAN, and missed in the other two. 55 of 57 were found, and missed by 0.13 eV on average (10% of the gap), and by up to 0.67. DD-r²SCAN's missed by 0.13, HISS's by 0.18 and r²SCAN's by 0.28. Differences within a host missed by 0.14 eV, which is 90% of their mean size, though those over 0.2 eV had the right sign in 93% of pairs. The only three in oxides (Ga₂O₃ and ZnO) were all about 0.4 eV too shallow (34 to 71% of their depth). HSE06's gaps of GaN and AlN are 8% too narrow, and the other hybrids' 5 to 16% too wide. Oxides' gaps may be further off.", "relaxation_energies": "Missed. 20 were too large by 0.17 eV on average (53% of the measured mean), as an offset and not a factor, and the other hybrids' were larger still. In GaN about 0.07 eV of that comes from how the measured ones are defined. Changes within a host were good to 28%, and those over 0.1 eV had the right sign in 96% of pairs. Ten phonon energies were 37% too low, largely as they leave out the ions beyond the cell.", "light": "Missed. All 16 energies were too low, by 0.45 eV on average (17%; DD-r²SCAN's missed by 12% and HISS's by 11%) and by up to 1.3 in ZnO, though changes over 0.2 eV within a host all had the right sign. Ten widths in GaN were within 11% on average, but their order was unreliable.", "cross_sections": "Missed badly. 30 of 44 got a value. The 16 that release under three times their relaxation energy were off by a median factor of 10, and by up to 10⁵. The other 14 were off by a median factor of about 6,000, and by up to 10¹⁰ or more, nearly all too low, as were all 7 at attractive centres.", "barriers": "Missed. The cross-sections' own had a value for only 11, which missed by 0.02 eV on average, or as much as their size. Of the 16 classical barriers on the curves, 8 were under 0.1 eV, and the rest were 0.12 to 2.3 eV. So a high barrier or a small cross-section here doesn't show that the real capture is slow."}, "known_error": "A random sample, of 69 levels of 25 defects, was repeated in HSE06 in a cell about twice as large, at one k-point. In gaps over 2 eV the levels moved by 0.3% of the gap on average, the relaxation energies by 1.5% of their mean and the barriers by 5% of theirs. In narrower gaps those were 1.3%, 7% and 27%, the last mostly in a few cases. Cross-sections typically moved under twofold, but at worst by over 10⁵ (in Ge). By the later, fuller set of those repeats, about one in nine distances between the minima, and one in seven Huang–Rhys factors, moved by 10% or more. Searching 26 crossings in all coordinates changed their barriers by about 20% of their mean, and lowered 5 by over 0.1 eV. In a small cell, VASP's HSE06 repeated 172 sums of the two relaxation energies to 0.3% of their mean in the wider gaps, and to 0.5% in the narrower. In one more it ended in another electronic state, and was 55% higher. A barrier that rests on an extended curve is rough. Searching 61 defects again, with three times the random moves, found a lower state at 7 of their 183 stable charges (4%).", "definitions": "Q is the mass-weighted distance along the straight line from the higher charge's minimum (x = 0) to the lower's (x = 1). A charge's relaxation energy is its energy at the other's structure above its own minimum. Its phonon energy is from the cell's curvature along Q about that minimum, and its Huang–Rhys factor counts the phonons in its relaxation. A barrier on the curves is the least classical energy at which the two states meet, with the carrier at its band's edge. Tunnelling or a crossing off the line can make a real activation energy far lower, and a repulsive centre's field adds to it. Marcus's is (released − λ)²/4λ, for the mean relaxation energy λ, where the two are within twofold. A capture is inverted if it releases more than the final charge's relaxation energy. Light's energies are vertical ones, between the level and that band's edge. They're given where they lie in the gap and both charges keep the carrier on the defect, and don't show that it glows. A width is at half height, for a Gaussian. It takes one vibration along the line for all those in the cell, and so is narrower than they would give wherever soft and stiff ones both take part. A cross-section is for direct capture by many phonons alone, into one final structure, and is the coefficient over √(3kT/m), with the density-of-states mass. It leaves out capture through excited or hydrogen-like states, other vibrations, Auger capture and light, so a real one can be far larger. The carrier is taken to be in its band, though many oxides trap holes by themselves. A host's atom between the sites, with an empty site beside it, has sometimes just swung aside by about 1 Å, with its bonds whole. A small v is a vacancy.", "notes_with_values_in_HSE06_unless_they_name_another_method": ["Some of these results are doubtful; see the notes after them."], "band_gap_eV": {"HSE06": 3.02, "DD-r²SCAN": 4.08, "HISS": 4.04, "r²SCAN": 1.79}, "level_above_valence_band_eV": {"HSE06": 2.43, "DD-r²SCAN": 3.12, "HISS": 3.14, "r²SCAN": 1.46}, "distance_between_the_minima_u½Å": {"HSE06": 5.86, "DD-r²SCAN": 5.92, "HISS": 6.01, "r²SCAN": 6.02}, "longest_move_of_an_atom_Å": {"HSE06": 0.61, "DD-r²SCAN": 0.61, "HISS": 0.61, "r²SCAN": 0.64}, "part_of_each_relaxation_energy_from_ions_beyond_the_cell_eV": 0.26, "states": [{"charge": 1, "net_spin_μB": 1, "structure_in_HSE06": "A 4-fold site of O is empty.", "relaxation_energy_eV": {"HSE06": 1.18, "DD-r²SCAN": 1.27, "HISS": 1.35, "r²SCAN": 1.07}, "phonon_energy_meV": {"HSE06": 18, "DD-r²SCAN": 19, "HISS": 19, "r²SCAN": 18}, "Huang_Rhys_factor": {"HSE06": 55.0, "DD-r²SCAN": 58.0, "HISS": 62.0, "r²SCAN": 50.0}}, {"charge": 0, "net_spin_μB": 0, "structure_in_HSE06": "A 4-fold site of O is empty.", "relaxation_energy_eV": {"HSE06": 0.87, "DD-r²SCAN": 0.91, "HISS": 1.01, "r²SCAN": 0.76}, "phonon_energy_meV": {"HSE06": 18, "DD-r²SCAN": 17, "HISS": 18, "r²SCAN": 17}, "Huang_Rhys_factor": {"HSE06": 38.0, "DD-r²SCAN": 41.0, "HISS": 45.0, "r²SCAN": 33.0}}], "electron_capture": {"reaction": "v_O(+1) + e⁻ → v_O(0)", "centre": "attractive", "energy_released_eV": {"HSE06": 0.59, "DD-r²SCAN": 0.96, "HISS": 0.9, "r²SCAN": 0.33}, "barrier_rests_on_an_extended_curve_in": "DD-r²SCAN", "barrier_on_the_curves_eV": {"HSE06": 0.04, "DD-r²SCAN": 0.0, "HISS": 0.01}, "Marcus's_barrier_eV": {"HSE06": 0.05, "DD-r²SCAN": 0.0, "HISS": 0.02, "r²SCAN": 0.09}, "emitted_light_eV": {"DD-r²SCAN": 0.05}, "absorbed_light_that_frees_the_carrier_eV": {"HSE06": 1.78, "DD-r²SCAN": 2.23, "HISS": 2.25, "r²SCAN": 1.41}, "doubts_on_the_cross_section": "A value over 1.7e-13 cm² passes what s-wave scattering allows at 300 K, so it only shows that the capture is very fast.", "direct_multiphonon_cross_section_at_300_K_cm²": {"HSE06": 1.6e-12, "DD-r²SCAN": 5.9e-12, "HISS": 5.2e-12, "r²SCAN": 1.5e-13}, "its_range_among_the_hybrids_in_decades": 0.6, "in_HSE06": {"coupling_eV_per_u½Å": 0.12, "coupling_taken_at": "v_O(0)", "Sommerfeld_factor_at_300_K": 6.9, "coefficient_at_300_K_cm³_per_s": 3.7e-05, "cross_section_cm²": {"150 K": 2.4e-12, "450 K": 1.2e-12}, "its_activation_energy_near_300_K_eV": -0.01}}, "hole_capture": {"reaction": "v_O(0) + h⁺ → v_O(+1)", "centre": "neutral", "energy_released_eV": {"HSE06": 2.43, "DD-r²SCAN": 3.12, "HISS": 3.14, "r²SCAN": 1.46}, "barrier_rests_on_an_extended_curve_in": "r²SCAN", "barrier_on_the_curves_eV": {"r²SCAN": 0.05}, "Marcus's_barrier_eV": {"HSE06": 0.48, "DD-r²SCAN": 0.95, "HISS": 0.82, "r²SCAN": 0.08}, "emitted_light_eV": {"HSE06": 1.24, "DD-r²SCAN": 1.85, "HISS": 1.79, "r²SCAN": 0.38}, "its_width_at_0_K_eV": {"HSE06": 0.42, "DD-r²SCAN": 0.43, "HISS": 0.44}, "absorbed_light_that_frees_the_carrier_eV": {"DD-r²SCAN": 4.03}, "doubts_on_the_cross_section": "With the coupling at v_O(0) instead, HSE06 gives 1.2e-21 cm².", "direct_multiphonon_cross_section_at_300_K_cm²": {"HSE06": 6.1e-23, "DD-r²SCAN": "under 1e-24", "HISS": "under 1e-24", "r²SCAN": 1.5e-18}, "in_HSE06": {"coupling_eV_per_u½Å": 0.0002, "coupling_taken_at": "v_O(+1)", "Sommerfeld_factor_at_300_K": 1.0, "coefficient_at_300_K_cm³_per_s": 5e-16, "cross_section_cm²": {"150 K": 5.1e-24, "450 K": 4.6e-22}, "its_activation_energy_near_300_K_eV": 0.12}}, "agreement_between_methods": {"the_level_lies": {"in the gap's upper half": "HSE06, DD-r²SCAN, HISS and r²SCAN"}, "the_lower_barrier_on_the_curves_is": {"the electron's": "HSE06, DD-r²SCAN and HISS", "the hole's": "r²SCAN"}, "the_electron's_capture_is": {"not inverted": "HSE06, HISS and r²SCAN", "inverted": "DD-r²SCAN"}, "the_hole's_capture_is": {"inverted": "HSE06, DD-r²SCAN, HISS and r²SCAN"}, "range_of_λ_among_the_hybrids_as_percent_of_its_mean": 14}, "atoms_in_HSE06": {"orbital_that_takes_the_carrier": "By Löwdin's projections at x = 0.5 and one k-point, which can make like atoms differ, it has 14% on In1 (mostly p), 12% on In2 (mostly p), 12% on In3 (mostly p), 7% on Zn1 (mostly s) and 6% on O1 (mostly p), and 5% on the half of the atoms that is furthest from the defect.", "bonds_and_near_distances_that_change_most_Å_from_+1_to_0": ["Zn1–O7 2.150 → 2.862", "In1–Zn1 3.778 → 3.149", "In3–Zn1 3.762 → 3.135", "In2–Zn1 3.745 → 3.138", "Ga1–O5 2.373 → 2.234", "Ga2–O6 2.366 → 2.236", "Zn1–O4 1.942 → 2.038", "O5–Zn1 1.918 → 2.002", "O6–Zn1 1.918 → 2.002"], "shortest_distances_between_a_vacancy's_neighbours_Å": ["In–In 3.41 → 3.27 (3.32 in the perfect crystal)", "In–In 3.43 → 3.27 (3.32 in the perfect crystal)", "In–In 3.43 → 3.29 (3.30 in the perfect crystal)", "In–Zn 3.74 → 3.14 (3.54 in the perfect crystal)", "In–Zn 3.76 → 3.14 (3.54 in the perfect crystal)", "In–Zn 3.78 → 3.15 (3.57 in the perfect crystal)"], "columns": "atom | place at x = 0, in Å from the defect's middle | move to x = 1, in Å | moments at x = 0 and 1, in μB | Bader charges likewise", "nearest_atoms": ["Zn1 | -0.03 -0.01 -2.16 | -0.01 -0.01 0.61 | 0.08 0.00 | 1.25 0.82", "In1 | 1.69 0.98 1.06 | -0.07 -0.05 -0.10 | 0.15 0.00 | 1.75 1.69", "In2 | -1.73 0.98 1.03 | 0.06 -0.04 -0.07 | 0.14 0.00 | 1.77 1.73", "In3 | -0.02 -2.00 1.04 | 0.00 0.09 -0.09 | 0.13 0.00 | 1.78 1.72", "O1 | -1.64 -0.95 1.94 | -0.03 -0.02 0.02 | 0.06 0.00 | -1.29 -1.30", "O2 | 1.60 -0.94 2.09 | 0.02 -0.01 0.02 | 0.05 0.00 | -1.31 -1.33", "O3 | -0.01 1.87 2.09 | 0.00 0.02 0.02 | 0.05 0.00 | -1.31 -1.33", "O4 | 1.66 0.96 -2.15 | -0.02 -0.01 -0.05 | 0.02 0.00 | -1.34 -1.34", "O5 | -0.09 -1.93 -2.24 | -0.01 0.05 -0.07 | 0.02 0.00 | -1.34 -1.33", "O6 | -1.71 0.90 -2.24 | 0.04 -0.04 -0.06 | 0.02 0.00 | -1.34 -1.33", "O7 | -0.11 -0.06 -4.31 | 0.01 0.01 -0.11 | 0.00 0.00 | -1.34 -1.33", "Ga1 | -0.07 -1.95 -4.61 | 0.00 0.03 0.07 | 0.00 0.00 | 1.98 1.99", "Ga2 | -1.72 0.92 -4.61 | 0.03 -0.01 0.07 | 0.00 0.00 | 1.98 1.99"]}, "curves_in_HSE06": {"columns": "x | Q in u½Å | the cell's energy in eV above its own minimum, of v_O(+1) | of v_O(0). Brackets mark a point that the curve leaves out, as one charge's electrons are changing their state there or before it, and a dash one that wasn't obtained.", "points": ["-0.85 | -4.97 | 2.698 | (3.666)", "-0.70 | -4.13 | 1.486 | (2.432)", "-0.53 | -3.13 | 0.668 | (1.574)", "-0.36 | -2.14 | 0.249 | (1.093)", "0.00 | 0.00 | 0.000 | 0.606", "0.17 | 0.98 | 0.031 | 0.469", "0.33 | 1.95 | 0.112 | 0.343", "0.50 | 2.93 | 0.237 | 0.222", "0.67 | 3.90 | 0.408 | 0.113", "0.83 | 4.88 | 0.633 | 0.032", "1.00 | 5.86 | 0.924 | 0.000", "1.36 | 7.97 | 1.834 | 0.205", "1.60 | 9.37 | 2.682 | 0.634", "1.85 | 10.86 | (3.823) | 1.429", "2.11 | 12.34 | (5.116) | 2.633"]}, "host_crystal": {"primitive_cell_Å": ["6.6346 0.0248 0.0275", "-1.6479 2.8543 0.0000", "1.6985 0.9806 8.6074"], "supercell_matrix": [[-2, -3, 1], [0, 3, -1], [-1, -3, -1]], "nearest_image_Å": 13.2, "means_over_directions_in_r²SCAN": {"optical_permittivity": 4.05, "static_permittivity": 11.9, "mean_longitudinal_optical_phonon_meV": 70}, "masses_of_one_band_and_valley_in_HSE06": {"electron": {"density_of_states": 0.25, "harmonic_mean": 0.25}, "hole": {"density_of_states": 2.1, "harmonic_mean": 1.7}}}, "notes_on_the_results": {"notes_with_values_in_HSE06_unless_they_name_another_method": ["v_O(+1) is never the lowest charge (a negative U), by at least 0.18 eV: +2 and 0 are equal at 2.55 eV from the valence band's edge, though their lowest states and its own aren't all on one kind of site.", "This v_O(0) lies 0.06 eV above the lowest that was found at that charge, which lies on site 1 of O's 4 kinds (2 Ga and 2 Zn at a mean 1.99 Å in the crystal). The level between the two charges' lowest states, which needs a change of site, is at 2.37 eV from the valence band's edge.", "When the lowest v_O(0) was given a hole, it relaxed to a state 0.15 eV above the lowest v_O(+1), which lies on site 4 of O's 4 kinds (3 In and 1 Zn at a mean 2.12 Å in the crystal).", "In HSE06, DD-r²SCAN, HISS and r²SCAN an atom moves by over 0.6 Å, so one straight vibration describes the change only roughly."]}, "run_times": ["HSE06 relaxation and search for lower electronic states in our DFT code, 3 runs (167 atoms): 29 to 33 s each on one H200.", "HSE06 relaxation and search for lower electronic states in our DFT code (167 atoms): 30 s on one H100.", "HSE06 in our DFT code: both charges' relaxations, the points of both curves, and the searches for lower electronic states (167 atoms): 192 s on one H200.", "HSE06 relaxation of the perfect supercell, and band edges in the primitive cell, in our DFT code (168 atoms): 20 s on one H200.", "HSE06 electron–phonon couplings with the band edges in our DFT code (167 atoms): 154 s on one H100.", "DD-r²SCAN in our DFT code: both charges' relaxations, the points of both curves, and the searches for lower electronic states (167 atoms): 323 s on one H200.", "DD-r²SCAN relaxation of the perfect supercell, and band edges in the primitive cell, in our DFT code (168 atoms): 27 s on one H200.", "HISS in our DFT code: both charges' relaxations, the points of both curves, and the searches for lower electronic states (167 atoms): 252 s on one H200.", "HISS relaxation of the perfect supercell, and band edges in the primitive cell, in our DFT code (168 atoms): 41 s on one H200.", "r²SCAN in our DFT code: both charges' relaxations, the points of both curves, and the searches for lower electronic states (167 atoms): 621 s on 32 vCPUs (AMD EPYC).", "r²SCAN relaxation of the perfect supercell, and band edges in the primitive cell, in our DFT code (168 atoms): 18 s on 32 vCPUs (AMD EPYC)."]}